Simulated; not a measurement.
{"series": "Wet etching of SiF–Si across the dimer of a nine-atom cage cut from Si(100) and capped with H, with 3 further water molecules", "what_changes": "the etchant", "about": "These values are gathered from the members' own records, and the series may have further members that aren't given here. A pair of members is compared in the methods that have both. The methods disagree on it if two put it in opposite orders, each by more than any stated margin, and it's otherwise too close to tell if one is within that margin. Signs are counted likewise. A percentage is null where the mean size is within the margin. Agreement between methods doesn't show that they're right.", "quantities": [{"quantity": "the free-energy barrier at 25 °C, in kJ/mol, as the largest rise from the separate reactants, their complex or an intermediate", "methods_and_checks": ["Each cluster is a free molecule, whose name gives the bond that breaks after a dash, or as atoms 1 and 2 of its SMILES, and one step's rate isn't a film's etch rate. The functionals' values are def2-TZVPD single points by PySCF 2.15.1, in SMD water unless another continuum is named, on B3LYP-D4's structures, which a learned potential proposed, and with B3LYP-D4's vibrations. Any CCSD(T) is Psi4 1.11's DLPNO, with MP2's correction to the basis limit and ωB97M-V's solvation. The separate reactants are the cluster alone, and the etchant with its waters, each at 1 mol/L but for water, which is pure. Every method's barrier is along the path whose top is the lowest found by ωB97M-V, though it may start from a minimum beside that path, and every method's highest free energy is on that same path, which needn't be the lowest by the other methods. These calculations missed their check against measurements. ωB97M-V's barriers are 13 kJ/mol (17%) off on average for molecules in water, and order 49 of 53 clearly different pairs rightly, but its differences are about as far off as the measured ones are large. Against films' etch rates it's 27 kJ/mol (30%) off for Si, Ge and their compounds, and 44 (54%) too low for metals' oxides. It orders only 24 of 35 clear pairs of films rightly, and wrongly makes nitride faster than silica in dilute HF, and Ge slower than Si in H₂O₂.", {"for": ["OH⁻"], "about": "Water's own path also runs in such a bath, so a barrier above water's doesn't mean that this etchant slows the step."}, {"for": ["H₂O₂, as an oxidant", "HO₂⁻, as an oxidant", "peracetic acid, as an oxidant"], "about": "In our oxidations by peroxides, ωB97M-V is on average 14 kJ/mol (about 12% of the barrier) above CCSD(T) at 100 highest saddles whose O–O is over 1.7 Å, by up to 49, but on average level with it at 292 shorter ones. So a barrier with a long O–O is probably too high, and its choice between two mechanisms with unlike O–O lengths is unreliable."}, {"for": ["H₂O₂, as an oxidant", "HO₂⁻, as an oxidant", "peracetic acid, as an oxidant"], "about": "The products' complex is the lowest oxidised form that was found, which may lie further steps beyond the last saddle."}], "members": [{"member": "water", "note": "Associative.", "ωB97M-V": 76.6, "PBE0-D3(BJ)": 72.0, "r²SCAN-D4": 64.9, "LC-ωPBE-D3(BJ)": 82.4, "ωB97M-V in C-PCM": 87.4}, {"member": "OH⁻", "note": "Associative.", "ωB97M-V": 37.4, "PBE0-D3(BJ)": 42.4, "r²SCAN-D4": 32.8, "LC-ωPBE-D3(BJ)": 42.5, "ωB97M-V in C-PCM": 40.0}, {"member": "HF", "note": "Associative.", "ωB97M-V": 66.5, "PBE0-D3(BJ)": 74.3, "r²SCAN-D4": 69.9, "LC-ωPBE-D3(BJ)": 87.7, "ωB97M-V in C-PCM": 84.1}, {"member": "F⁻", "note": "Associative.", "ωB97M-V": 40.2, "PBE0-D3(BJ)": 51.6, "r²SCAN-D4": 32.8, "LC-ωPBE-D3(BJ)": 60.7, "ωB97M-V in C-PCM": 31.2}, {"member": "HF₂⁻", "note": "Associative.", "ωB97M-V": 67.9, "PBE0-D3(BJ)": 74.2, "r²SCAN-D4": 52.8, "LC-ωPBE-D3(BJ)": 86.7, "ωB97M-V in C-PCM": 60.4}, {"member": "H₂O₂, as an oxidant", "note": "Oxidation in several steps.", "ωB97M-V": 85.9, "PBE0-D3(BJ)": 71.6, "r²SCAN-D4": 49.9, "LC-ωPBE-D3(BJ)": 105.5, "ωB97M-V in C-PCM": 96.9}, {"member": "HO₂⁻, as an oxidant", "note": "Oxidation in several steps. Its record lists a doubt.", "PBE0-D3(BJ)": 43.8, "r²SCAN-D4": 38.3, "LC-ωPBE-D3(BJ)": 44.2, "ωB97M-V in C-PCM": 45.8}, {"member": "peracetic acid, as an oxidant", "note": "Oxidation in several steps.", "ωB97M-V": 69.9, "PBE0-D3(BJ)": 66.6, "r²SCAN-D4": 57.7, "LC-ωPBE-D3(BJ)": 83.9, "ωB97M-V in C-PCM": 85.4}]}, {"quantity": "the path's highest free energy above the separate reactants at 25 °C, in kJ/mol", "methods_and_checks": ["Each cluster is a free molecule, whose name gives the bond that breaks after a dash, or as atoms 1 and 2 of its SMILES, and one step's rate isn't a film's etch rate. The functionals' values are def2-TZVPD single points by PySCF 2.15.1, in SMD water unless another continuum is named, on B3LYP-D4's structures, which a learned potential proposed, and with B3LYP-D4's vibrations. Any CCSD(T) is Psi4 1.11's DLPNO, with MP2's correction to the basis limit and ωB97M-V's solvation. The separate reactants are the cluster alone, and the etchant with its waters, each at 1 mol/L but for water, which is pure. Every method's barrier is along the path whose top is the lowest found by ωB97M-V, though it may start from a minimum beside that path, and every method's highest free energy is on that same path, which needn't be the lowest by the other methods. These calculations missed their check against measurements. ωB97M-V's barriers are 13 kJ/mol (17%) off on average for molecules in water, and order 49 of 53 clearly different pairs rightly, but its differences are about as far off as the measured ones are large. Against films' etch rates it's 27 kJ/mol (30%) off for Si, Ge and their compounds, and 44 (54%) too low for metals' oxides. It orders only 24 of 35 clear pairs of films rightly, and wrongly makes nitride faster than silica in dilute HF, and Ge slower than Si in H₂O₂.", {"for": ["OH⁻"], "about": "Water's own path also runs in such a bath, so a barrier above water's doesn't mean that this etchant slows the step."}, {"for": ["H₂O₂, as an oxidant", "HO₂⁻, as an oxidant", "peracetic acid, as an oxidant"], "about": "In our oxidations by peroxides, ωB97M-V is on average 14 kJ/mol (about 12% of the barrier) above CCSD(T) at 100 highest saddles whose O–O is over 1.7 Å, by up to 49, but on average level with it at 292 shorter ones. So a barrier with a long O–O is probably too high, and its choice between two mechanisms with unlike O–O lengths is unreliable."}, {"for": ["H₂O₂, as an oxidant", "HO₂⁻, as an oxidant", "peracetic acid, as an oxidant"], "about": "The products' complex is the lowest oxidised form that was found, which may lie further steps beyond the last saddle."}], "members": [{"member": "water", "ωB97M-V": 76.6, "PBE0-D3(BJ)": 72.0, "r²SCAN-D4": 64.9, "LC-ωPBE-D3(BJ)": 82.4, "ωB97M-V in C-PCM": 87.4}, {"member": "OH⁻", "ωB97M-V": 37.4, "PBE0-D3(BJ)": 42.4, "r²SCAN-D4": 32.8, "LC-ωPBE-D3(BJ)": 42.5, "ωB97M-V in C-PCM": 40.0}, {"member": "HF", "ωB97M-V": 66.5, "PBE0-D3(BJ)": 74.3, "r²SCAN-D4": 69.9, "LC-ωPBE-D3(BJ)": 87.7, "ωB97M-V in C-PCM": 84.1}, {"member": "F⁻", "ωB97M-V": 40.2, "PBE0-D3(BJ)": 51.6, "r²SCAN-D4": 32.8, "LC-ωPBE-D3(BJ)": 60.7, "ωB97M-V in C-PCM": 31.2}, {"member": "HF₂⁻", "ωB97M-V": 67.9, "PBE0-D3(BJ)": 74.2, "r²SCAN-D4": 52.8, "LC-ωPBE-D3(BJ)": 86.7, "ωB97M-V in C-PCM": 60.4}, {"member": "H₂O₂, as an oxidant", "ωB97M-V": 85.9, "PBE0-D3(BJ)": 71.6, "r²SCAN-D4": 49.9, "LC-ωPBE-D3(BJ)": 105.5, "ωB97M-V in C-PCM": 96.9}, {"member": "HO₂⁻, as an oxidant", "PBE0-D3(BJ)": 43.8, "r²SCAN-D4": 38.3, "LC-ωPBE-D3(BJ)": 44.2, "ωB97M-V in C-PCM": 45.8}, {"member": "peracetic acid, as an oxidant", "ωB97M-V": 69.9, "PBE0-D3(BJ)": 66.6, "r²SCAN-D4": 57.7, "LC-ωPBE-D3(BJ)": 83.9, "ωB97M-V in C-PCM": 85.4}]}, {"quantity": "the free energy of the whole reaction with the neutral reagent, between separate molecules with no explicit water at 25 °C, in kJ/mol", "methods_and_checks": ["Each cluster is a free molecule, whose name gives the bond that breaks after a dash, or as atoms 1 and 2 of its SMILES, and one step's rate isn't a film's etch rate. The functionals' values are def2-TZVPD single points by PySCF 2.15.1, in SMD water unless another continuum is named, on B3LYP-D4's structures, which a learned potential proposed, and with B3LYP-D4's vibrations. Any CCSD(T) is Psi4 1.11's DLPNO, with MP2's correction to the basis limit and ωB97M-V's solvation. The separate reactants are the cluster alone, and the etchant with its waters, each at 1 mol/L but for water, which is pure.", "Against eight measured equilibria, ωB97M-V's net reactions are 28 kJ/mol (109%) too favourable for the four in which HF replaces a borate's OH, and 6 (47%) off on average for the rest.", {"for": ["HF"], "about": "Against the NBS tables (Wagman et al., J. Phys. Chem. Ref. Data 11, Suppl. 2, 1982), ωB97M-V in SMD hydrates a lone HF 14 kJ/mol (43%) too weakly, and a water 4 kJ/mol (16%) too strongly, which by itself makes the side with HF too high."}], "members": [{"member": "water", "ωB97M-V": -76.3, "PBE0-D3(BJ)": -56.8, "r²SCAN-D4": -71.5, "LC-ωPBE-D3(BJ)": -65.5, "CCSD(T)": -67.1, "ωB97M-V in C-PCM": -79.5}, {"member": "HF", "ωB97M-V": -105.1, "PBE0-D3(BJ)": -84.4, "r²SCAN-D4": -103.6, "LC-ωPBE-D3(BJ)": -91.4, "CCSD(T)": -97.0, "ωB97M-V in C-PCM": -104.7}, {"member": "H₂O₂, as an oxidant", "ωB97M-V": -506.6, "PBE0-D3(BJ)": -481.2, "r²SCAN-D4": -497.1, "LC-ωPBE-D3(BJ)": -498.6, "CCSD(T)": -512.7, "ωB97M-V in C-PCM": -508.6}, {"member": "peracetic acid, as an oxidant", "ωB97M-V": -509.9, "PBE0-D3(BJ)": -482.2, "r²SCAN-D4": -490.9, "LC-ωPBE-D3(BJ)": -503.0, "CCSD(T)": -513.3, "ωB97M-V in C-PCM": -510.0}], "agreement": {"margin": 4.0, "all methods": {"on_each_member's_sign": {"agree": 4, "disagree": 0}, "on_each_pair's_order": {"agree": 5, "disagree": 1}}, "PBE0-D3(BJ) against ωB97M-V": {"on_each_member's_sign": {"agree": 4, "disagree": 0}, "on_each_pair's_order": {"agree": 5, "disagree": 0, "too_close_to_tell": 1}, "mean_difference": 23.3, "mean_absolute_difference_as_percent_of_the_mean_size": 7.8, "mean_absolute_difference_in_changes_between_members_as_percent_of_their_mean_size": 1.7}, "r²SCAN-D4 against ωB97M-V": {"on_each_member's_sign": {"agree": 4, "disagree": 0}, "on_each_pair's_order": {"agree": 5, "disagree": 0, "too_close_to_tell": 1}, "mean_difference": 8.7, "mean_absolute_difference_as_percent_of_the_mean_size": 2.9, "mean_absolute_difference_in_changes_between_members_as_percent_of_their_mean_size": 3.4}, "LC-ωPBE-D3(BJ) against ωB97M-V": {"on_each_member's_sign": {"agree": 4, "disagree": 0}, "on_each_pair's_order": {"agree": 5, "disagree": 0, "too_close_to_tell": 1}, "mean_difference": 9.85, "mean_absolute_difference_as_percent_of_the_mean_size": 3.3, "mean_absolute_difference_in_changes_between_members_as_percent_of_their_mean_size": 1.4}, "CCSD(T) against ωB97M-V": {"on_each_member's_sign": {"agree": 4, "disagree": 0}, "on_each_pair's_order": {"agree": 5, "disagree": 0, "too_close_to_tell": 1}, "mean_difference": 1.95, "mean_absolute_difference_as_percent_of_the_mean_size": 2.2, "mean_absolute_difference_in_changes_between_members_as_percent_of_their_mean_size": 3.4}, "ωB97M-V in C-PCM against ωB97M-V": {"on_each_member's_sign": {"agree": 4, "disagree": 0}, "on_each_pair's_order": {"agree": 5, "disagree": 0, "too_close_to_tell": 1}, "mean_difference": -1.23, "mean_absolute_difference_as_percent_of_the_mean_size": 0.5, "mean_absolute_difference_in_changes_between_members_as_percent_of_their_mean_size": 0.7}}}]}